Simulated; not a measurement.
{"formula": "SrAu2Zn4", "space_group": "P4_2/mnm", "property": "Mössbauer parameters", "of": {"nucleus": "197Au"}, "method": {"name": "r²SCAN", "program": "dft", "known_error": "Those of linear gold(I) were 11 to 38% too small, and those of square-planar gold(III) up to 1.9 mm/s off, most of all where the measured one is near zero."}, "notes": ["Spin–orbit coupling is left out, which can move the gradients at and beside Au. In our tests it moved some heavy elements' by next to nothing, and Bi's in Bi₂Se₃ by over half.", "The line was fitted to shifts from −1.47 to +2.45 mm/s, so one outside that range may be further off."], "values": {"sites": {"Au": {"isomer_shift_mm_per_s": null, "quadrupole_splitting_mm_per_s": 3.34, "Vzz_1e21_V_per_m2": 31.5, "asymmetry": 0.06, "Vzz_axis": "at right angles to c"}}}, "structure": {"cell": {"a": 7.834, "c": 4.264}, "sites": [["Sr", "2a", 0, 0, 0], ["Au", "4f", 0.2826, 0.2826, 0], ["Zn", "8i", 0.1469, 0.5902, 0]], "relaxed_in": "r²SCAN", "starting_structure": "a calculated one from the Alexandria database"}, "ground_state": {"method": "r²SCAN", "program": "dft", "energy_above_hull_meV_per_atom": 8, "magnetic_order": "none"}, "notes_on_the_results": {"notes": ["The parameters are for atoms at rest. Velocities are for the γ ray of 77.3 keV. The splitting has the sign of eQVzz, for the ground level's tabulated quadrupole moment Q of +547 mb (Stone, IAEA, INDC(NDS)-0833, 2021).", "At Au the isomer shift comes out as +5.04 mm/s.", "By Löwdin's projections in the DFT code, Au's d orbitals hold 9.73 electrons, and dxy + dx²−y² − (dxz + dyz)/2 − dz² is −0.01, with z along the axis of Vzz. These counts move charge from anions to cations, so they compare only between sites with like neighbours, and to about 0.03 electron. A positive imbalance makes Vzz more positive, but uneven p orbitals, which aren't counted, often outweigh it.", "The isomer shift is against a source in Pt, from the density at the nucleus by a straight line that is fitted to the measured shifts of 12 sites. It misses those by nearly a fifth of their range, so the shift isn't given as a value."]}, "run_times": {"this_property": ["r²SCAN single point with electric field gradients (14 atoms, 704 k-points): 39 s on 4 vCPUs (Intel Xeon).", "r²SCAN single point with electric field gradients on a coarser k-mesh as a check (14 atoms, 350 k-points): 33 s on 4 vCPUs (Intel Xeon).", "r²SCAN single point (14 atoms, 350 k-points): 40 s on 4 vCPUs (AMD EPYC).", "Together these used 7.5 vCPU-minutes."]}}